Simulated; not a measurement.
{"formula": "Ti2NbZnN", "space_group": "P4/mmm", "property": "Bader charges", "method": {"name": "r²SCAN, with Bader's analysis of the density", "program": "our DFT code", "known_error": "In our tests on over 100 crystals, our DFT code's and VASP's mean charges of an element differed by 0.01 e in the median, and by about 0.3 e at most, in perchlorates, where our DFT code's match a calculation with all the electrons."}, "notes": ["A Bader charge is not an oxidation state: in a salt it's usually smaller, and in an alloy it also counts how the atoms share the space.", "Our own script averages the atoms' charges, and gives any maximum of the density on a bond between two like atoms of a non-metal or metalloid to those atoms.", "Electrons between the atoms, as in an electride, count as an atom's unless the density has a maximum there."], "values": {"mean_charges_e": {"Ti": 1.19, "Nb": 0.72, "Zn": -1.11, "N": -1.99}, "mean_basin_volumes_Å3": {"Ti": 11.5, "Nb": 16.9, "Zn": 19.8, "N": 10.7}}, "structure": {"cell": {"a": 4.027, "c": 4.343}, "sites": [["Ti", "2e", 0, 0.5, 0.5], ["Nb", "1a", 0, 0, 0], ["Zn", "1c", 0.5, 0.5, 0], ["N", "1b", 0, 0, 0.5]], "relaxed_in": "r²SCAN", "starting_structure": "a calculated one from the Alexandria database"}, "ground_state": {"method": "r²SCAN", "program": "our DFT code", "energy_above_hull_meV_per_atom": 115, "magnetic_order": "none"}, "run_times": {"this_property": ["Our DFT code, r²SCAN single point with Bader charges (5 atoms, 1,152 k-points): 15 s on 4 vCPUs (Intel Xeon)."]}}